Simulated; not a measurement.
{"formula": "Y2Ir4GaSi3", "space_group": "P-4m2", "property": "plasma frequency and Fermi velocity", "method": {"name": "r²SCAN", "program": "The DFT code and BoltzTraP2 26.3.1", "known_error": "In our tests on 28 metals, its plasma frequencies missed the measured ones by 13% in the median and were mostly too high, most of all in the magnets Fe and FeSn, at 1.7 and 2.6 times the measured."}, "notes": ["BoltzTraP2 interpolated the bands from 312 irreducible k-points. The sums over the Fermi surface are at 300 K, without spin–orbit coupling. The plasma frequency is Drude's, unscreened. All electrons are taken to have one mean free path λ, which isn't calculated. Correlations that make electrons heavier are left out."], "structure": {"cell": {"a": 4.115, "c": 9.936}, "sites": [["Y", "2g", 0, 0.5, 0.2513], ["Ir", "1a", 0, 0, 0], ["Ir", "1b", 0.5, 0.5, 0], ["Ir", "2g", 0, 0.5, 0.6365], ["Ga", "1c", 0.5, 0.5, 0.5], ["Si", "1d", 0, 0, 0.5], ["Si", "2g", 0, 0.5, 0.8717]], "relaxed_in": "r²SCAN", "starting_structure": "a calculated one from the Alexandria database"}, "values": {"plasma_frequency_eV": 3.93, "rms_fermi_velocity_1e5_m_per_s": 4.37, "resistivity_times_mean_free_path_1e-16_ohm_m2": 15.2, "lowest_plasma_frequency_eV": 2.85, "highest_plasma_frequency_eV": 4.38, "resistivity_times_mean_free_path_along_best_axis_1e-16_ohm_m2": 13.0, "resistivity_times_mean_free_path_along_worst_axis_1e-16_ohm_m2": 22.7}, "ground_state": {"method": "r²SCAN", "program": "dft", "energy_above_hull_meV_per_atom": 9, "magnetic_order": "none"}, "notes_on_the_results": {"notes": ["The plasma frequency is 4.38 eV in the ab plane and 2.85 along c, with a root mean square of 3.93. On their own k-mesh, these sums have 0.52 states per eV and atom at the Fermi level.", "The resistivity times λ is 13.0 × 10⁻¹⁶ Ω m² in the ab plane and 22.7 along c, with a harmonic mean of 15.2."]}, "run_times": {"this_property": ["r²SCAN single point with band energies (10 atoms, 256 k-points, bands at 56 k-points): 30 s on 4 vCPUs (AMD EPYC).", "r²SCAN single point with band energies, 4 runs (10 atoms, 256 k-points): from 12 s (bands at 126 k-points) to 30 s (bands at 320 k-points) on 16 vCPUs (AMD EPYC), summing to 79 s.", "BoltzTraP2, band interpolation and Boltzmann transport, 3 runs (10 atoms, 7 bands): from 5 s (56 irreducible k-points) to 6 s (312 irreducible k-points) on 4 vCPUs (AMD EPYC), summing to 17 s.", "Together these used 24 vCPU-minutes."]}}